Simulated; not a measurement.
{"formula": "CuZn3Al12", "space_group": "P4/mmm", "property": "relaxed structure and formation energy", "method": {"name": "r²SCAN", "program": "dft", "known_error": "On alloys and other crystals with few anions or none in our tests, it missed measured formation enthalpies by 0.05 eV per atom and volumes by 1.5% on average. Its competing phases and elements may have used any of our builds. Put on one zero, their energies agreed within 0.13 meV per atom in nine of ten, but about one magnetic run in fifty ended in another state."}, "notes": ["A learned potential took the relaxation's first steps, and DFT finished it. No distortion of lower symmetry was looked for, except any that an order of spins or orbitals brings, so the crystal may be unstable against one.", "The hull is built from a list of measured and predicted phases of these elements, in the same method. Most of those were relaxed by a learned potential and then loosely by DFT, which in a few left the potential's cell as it was.", "In our tests the cohesive energies of 22 transition metals missed by 0.4 eV per atom on average, and a compound carries its elements' errors in proportion.", "The states at the Fermi level are averaged over about 0.1 eV.", "A label such as Zn1 counts that element's sites, in the structure's order.", "The formation energy is relative to fcc Cu, hcp Zn and fcc Al.", "Our list of phases has no other structure of this formula, so none was compared."], "structure": {"cell": {"a": 3.953, "c": 15.793}, "sites": [["Cu", "1a", 0, 0, 0], ["Zn", "1b", 0, 0, 0.5], ["Zn", "2g", 0, 0, 0.2485], ["Al", "1c", 0.5, 0.5, 0], ["Al", "1d", 0.5, 0.5, 0.5], ["Al", "2h", 0.5, 0.5, 0.247], ["Al", "4i", 0, 0.5, 0.1202], ["Al", "4i", 0, 0.5, 0.3741]], "relaxed_in": "r²SCAN", "before_relaxation": {"source": "a calculated one from the Alexandria database", "space_group": "P4/mmm", "cell": {"a": 4.066, "c": 15.493}, "sites": [["Cu", "1a", 0, 0, 0], ["Zn", "1b", 0, 0, 0.5], ["Zn", "2g", 0, 0, 0.2485], ["Al", "1c", 0.5, 0.5, 0], ["Al", "1d", 0.5, 0.5, 0.5], ["Al", "2h", 0.5, 0.5, 0.2477], ["Al", "4i", 0, 0.5, 0.1209], ["Al", "4i", 0, 0.5, 0.3737]]}}, "values": {"formation_energy_eV_per_atom": 0.024, "energy_above_hull_meV_per_atom": 63, "cohesive_energy_eV_per_atom": 3.19, "band_gap_eV": 0.0, "states_at_fermi_level_per_eV_per_atom": 0.36, "unenhanced_sommerfeld_coefficient_mJ_per_K2_per_mol_of_atoms": 0.85, "density_g_per_cm3": 3.93, "volume_Å3_per_atom": 15.43, "magnetic_order": "none", "dimensions_of_bonding": 3, "is_polar": false, "nearest_neighbours_Å": {"Al–Al": 2.74, "Cu–Al": 2.74, "Zn–Al": 2.8}, "neighbours": {"Cu": "12 Al (8 at 2.74 and 4 at 2.80 Å) [cuboctahedron]", "Zn1 and Zn2": "12 Al at 2.80 to 2.83 Å [cuboctahedron]", "Al1": "8 Al at 2.74 Å and 4 Cu at 2.80 Å [cuboctahedron]", "Al2, Al3 and Al5": "4 Zn at 2.80 Å and 8 Al at 2.80 to 2.82 Å [cuboctahedron]", "Al4": "2 Cu at 2.74 Å, 8 Al (2 at 2.74, 4 at 2.80 and 2 at 2.81 Å) and 2 Zn at 2.83 Å [cuboctahedron]"}, "shortest_distances_of_other_pairs_Å": {"Cu–Zn": 3.92, "Cu–Cu": 3.95, "Zn–Zn": 3.95}, "lowest_mixture_of_other_formulas": [{"formula": "Al", "share_of_atoms": 0.625}, {"formula": "CuAl2", "space_group": "Fm-3m", "share_of_atoms": 0.188, "formation_energy_eV_per_atom": -0.211, "structure_is_from": "the Materials Project"}, {"formula": "Zn", "share_of_atoms": 0.188}], "energy_above_that_mixture_meV_per_atom": 63}, "notes_on_the_results": {"notes": ["No moments survive from a start with parallel spins."]}, "run_times": {"relaxation_and_ground_state": ["The learned potential PET-MAD, first guess at the structure, which DFT may not use (16 atoms): 13 s on 4 vCPUs (AMD EPYC).", "r²SCAN single point, 2 runs (16 atoms): 10 s (243 k-points, light settings) and 11 s (32 k-points, spin-polarised) on 4 vCPUs.", "r²SCAN single point, 2 runs (16 atoms): 6 s (243 k-points, spin-polarised, light settings) and 14 s (864 k-points) on 16 vCPUs (AMD EPYC).", "r²SCAN relaxation, 2 runs (16 atoms): 11 s (196 k-points, 4 steps) and 15 s (864 k-points, 5 steps) on 16 vCPUs.", "r²SCAN single point with band energies (16 atoms, 196 k-points, bands at 111 k-points): 10 s on 16 vCPUs (Intel Xeon).", "Together these used 17 vCPU-minutes."]}}